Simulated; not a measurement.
{"film": "amorphous In–Ga oxide (In:Ga = 2:1)", "defect": "one added H", "method": "Plane-wave PAW DFT in VASP 6.6.1, with the potentials In_d, Ga_d_GW, Zn, O and H, at 450 eV, in a periodic amorphous cell of about 72 metal atoms, made self-consistent at the one k-point (¼, ¼, ¼). Each run begins with a rough one in PBEsol, which in a charged cell gives a BRMIX warning, as it starts from neutral atoms. Every run is a single point at a structure that r²SCAN relaxed in our DFT code, in a cell that a learned potential had quenched. A defect's structure is a minimum from a search about one site. It needn't be the lowest there, nor its charge the stable one. The cell has one defect for about 100 O, and a uniform background cancels any charge. Its O are matched to the perfect film's by the least movement, which also names any vacant site, and a distance from the defect is from the nearest of that site and its H. r²SCAN and LAK are meta-GGAs, and HSE06 is a screened hybrid. A shift is a core electron's binding energy, as XPS sees it, less its element's mean in the perfect cell. An initial-state shift has no hole, and is that of the depth of r²SCAN's 1s level, for the metals too. A shift with the hole comes from the cost in total energy of taking an electron from one atom's O 1s, In 3d, Ga 2p or Zn 2p shell and out of the cell, while the valence electrons relax, without spin, and the atoms and the other core electrons are held. That cost less the 1s level's depth is set against its mean over eight O, or two atoms of that metal, drawn at random from the perfect cell, and the difference is added to the initial-state shift. A defect's cell is aligned with the perfect one on the levels of the half of the atoms that lie furthest from the defect. The atoms described are any hydroxyl's O, the nearest metal to any H on metal and, where electrons are trapped, the nearby metal or pair of metals whose spheres gain most s electrons in r²SCAN. Beside an H, those must also match the metals that hold the electrons in our DFT code. If that leaves no O or no metal, the most changed one is added, which is that within 4 Å whose 1s level the defect moves most, up or down. In, Ga and Zn count as bonded to O within 2.65, 2.35 and 2.5 Å, and to H within 2.45, 2.2 and 2.25, and H to O within 1.3.", "film's_making": "The film is modelled by 8 cubic, periodic and stoichiometric cells of 180 atoms, with no surface and no hydrogen of their own. A learned potential cooled each from a melt, at 10 K/ps from 1,900 to 700 K, at no pressure. r²SCAN relaxed the cells to zero pressure, though a cube keeps a shear stress of about 1 GPa, and aged them: it put a vacancy (neutral, and +2) or a proton at each O, or a hydride beside each metal atom, relaxed, undid that and relaxed again, and kept any form that was over 0.04 eV lower with no O–O or metal–metal bond. A wider search can still find lower ones. A sputtered or ALD film isn't made so, and its structure may differ.", "known_errors": "An initial-state shift can have the wrong sign beside a defect: in our first 450 or so defects, r²SCAN's hole added 0.4 to 1.0 eV at a hydroxyl, and took 0.3 to 1.0 eV from a metal with trapped electrons, 0.2 ± 0.1 from a hydride's metal and 0.1 ± 0.2 from an O beside a vacancy. Beside a charged defect that was alone, with no free carriers, the shifts would be roughly 0.2 eV higher for each positive charge and lower for each negative one, which can be 100% of them, and that isn't added. The few drawn atoms leave the zero of the shifts with a hole unsure by about 0.04 eV, or 8% of a shift of 0.5 eV. In five defects' cells, a cutoff of 600 eV or four k-points moved r²SCAN's shifts by at most 0.01 eV, or 2% of their mean size. Between gases, such shifts were within about 5% of those of PySCF with all electrons, though each metal had only two or three gases. No larger cell was tried, and no second code has repeated a film.", "lab_check": "Against hydroxyls' measured O 1s shifts in eight crystalline hydroxides and oxyhydroxides, r²SCAN's were 14% (0.16 eV) off on average, mostly too small, which passes our bar of 25%. LAK's and HSE06's were 12% off. In amorphous InGaZnO₄, ZnGa₂O₄ and ZnAl₂O₄, seven separations of O 1s from a metal's line, less the same in that metal's own oxide, were 92% (0.23 eV) off in r²SCAN, which misses that bar, though the sources themselves scatter by 0.1 to 0.3 eV. The shifts of metal–metal bonds in GaSe and InSe had the right sign and were 33% too small, but are too few for a test. No shift at a vacancy or a hydride was checked.", "series": "XPS shifts: added H atoms in amorphous In–Ga oxide (In:Ga = 2:1)", "cell": {"name": "cell 1, site 177", "atoms_with_no_defect": "In48 Ga24 O108", "side_Å": 13.25, "film's_density_g/cm³": 6.44}, "charge": "−1", "hydrogen_is": "a hydroxyl", "atoms_within_4_Å_of_the_defect_or_described_below,_by_their_numbers_in_this_cell,_xyz_in_Å": "H 180: 0.00 0.00 0.00; O 122: 0.53 -0.81 0.00; O 177: 1.57 1.38 -0.65; O 127: -1.79 1.35 -0.64; Ga 69: 2.39 -0.33 -0.12; In 16: -0.70 -2.36 0.71; O 136: -1.64 -0.69 1.88; In 25: 0.14 1.43 -2.22; O 75: -0.52 1.81 2.06; Ga 60: -0.23 0.06 2.79; O 164: -1.54 -2.06 -1.33; In 9: 0.79 2.71 0.76; In 17: -2.72 -0.34 -1.45; O 151: 1.59 -0.32 2.77; O 133: -1.21 -0.04 -3.07; In 13: -2.80 1.28 1.30; In 4: -0.06 -1.89 -2.90; O 158: 2.73 -1.98 0.95; O 83: -0.23 3.32 -1.32; O 131: 3.18 -0.84 -1.73; O 106: 3.58 0.70 0.89; O 121: -3.74 -0.46 0.43; O 97: 0.60 -3.76 -0.11; O 162: 0.09 -2.73 2.67; Ga 59: 1.86 -2.23 2.71", "about_this_form": ["Its H is bonded as at charge +1, and metals nearby trap the two further electrons. Except in Ga-rich films with no In, such forms nearly always lie over their site's form at +1 in HSE06, even with the Fermi level at the conduction edge."], "atoms": [{"line": "O 1s of atom 122", "is": "a hydroxyl's O", "neighbours_(and_how_many_O_each_metal_has)": "Ga at 1.92 Å (5 O), In at 2.11 Å (6 O); H at 0.967 Å", "from_the_defect_Å": 0.97, "in_the_perfect_film": "Ga at 1.95 Å (5 O), In at 2.25 Å (5 O), In at 2.31 Å (6 O), In at 2.40 Å (7 O)", "moved_from_there_Å": 0.86, "initial-state_shift_in_r²SCAN_eV": 0.91, "of_which_the_change_from_the_perfect_film_eV": 1.0, "shift_with_the_hole_eV": {"r²SCAN": 1.68, "LAK": 1.83, "HSE06": 1.67}}, {"line": "In 3d of atom 4", "is": "a metal with a share of the trapped electrons", "neighbours": "O at 2.17, 2.18 and 2.19 Å; nearest metal In at 2.90 Å", "from_the_defect_Å": 3.46, "in_the_perfect_film": "O at 2.12, 2.12, 2.13, 2.17 and 2.25 Å; nearest metal In at 3.25 Å", "moved_from_there_Å": 0.15, "s_electrons_gained_in_r²SCAN": 0.25, "initial-state_shift_in_r²SCAN_eV": 0.45, "of_which_the_change_from_the_perfect_film_eV": -0.19, "shift_with_the_hole_eV": {"r²SCAN": -0.17, "LAK": -0.17, "HSE06": -0.18}}], "other_atoms_within_4_Å": {"columns": "the atom (and its neighbours), its distance from the defect in Å, its initial-state shift in r²SCAN, and the change in that from the perfect film, in eV", "rows": ["O 177 (In2Ga, was In3Ga) 2.19 0.04 0.19", "O 127 (In4) 2.34 0.06 0.01", "Ga 69 (5 O) 2.42 0.15 0.23", "In 16 (6 O) 2.57 -0.42 -0.27", "O 136 (In3Ga) 2.59 -0.04 -0.08", "In 25 (6 O, was 7 O) 2.65 0.29 0.27", "O 75 (In3Ga) 2.79 0.63 0.08", "Ga 60 (4 O) 2.80 0.36 0.12", "O 164 (In4) 2.89 0.11 0.01", "In 9 (5 O) 2.92 0.55 0.21", "In 17 (5 O) 3.11 -0.06 0.07", "O 151 (Ga3) 3.21 0.62 -0.04", "O 133 (In3Ga) 3.30 0.48 0.20", "In 13 (6 O) 3.34 0.19 0.06", "O 158 (InGa3) 3.50 0.32 -0.15", "O 83 (In3Ga) 3.58 0.19 0.28", "O 131 (InGa2) 3.72 0.46 0.25", "O 106 (InGa2) 3.76 0.21 0.42", "O 121 (In4) 3.80 -0.04 0.03", "O 97 (In2Ga) 3.81 -0.06 0.04", "O 162 (In2Ga) 3.82 0.06 0.12", "Ga 59 (5 O) 3.97 0.26 0.02"]}, "initial-state_shifts_in_r²SCAN_of_the_cell's_107_O_other_than_a_hydroxyl's": {"mean_change_from_the_perfect_film_of_the_14_within_4_Å_eV": 0.1, "greatest_eV": {"here": 0.97, "at_the_same_sites_in_the_perfect_film": 1.0}, "number_over_+0.8_eV": {"here": 2, "at_the_same_sites_in_the_perfect_film": 2}}, "rough_addition_to_the_shifts_beside_the_defect_if_it_were_alone,_with_no_background_or_free_carriers,_as_a_point_charge_in_the_film's_calculated_static_permittivity_eV": -0.17, "mean_seconds_for_one_hole_on_16_vCPUs,_with_the_last_two_starting_from_r²SCAN's_orbitals": {"the start in PBEsol": 257, "r²SCAN": 370, "LAK": 500, "HSE06": 2522}, "run_times": ["r²SCAN ground state, with core levels and field gradients, in VASP, 2 runs (180 to 181 atoms): 724 to 1,201 s each on 16 vCPUs (AMD EPYC).", "single points with a core hole in r²SCAN, then LAK, then HSE06, in VASP, 2 runs (181 atoms): 3,405 to 3,898 s each on 16 vCPUs (AMD EPYC, Intel Xeon).", "LAK ground state, with core levels and field gradients, in VASP (181 atoms): 636 s on 16 vCPUs (Intel Xeon).", "HSE06 ground state, with core levels and field gradients, in VASP (181 atoms): 3,090 s on 16 vCPUs (AMD EPYC)."]}